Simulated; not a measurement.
{"formula": "ScTaCoRu", "space_group": "F-43m", "property": "relaxed structure and formation energy", "method": {"name": "r²SCAN", "program": "dft", "known_error": "On magnetic metals in our tests, it missed measured formation enthalpies by 0.08 eV per atom and volumes by 2% on average. Its competing phases and elements may have used any of our builds. Put on one zero, their energies agreed within 0.13 meV per atom in nine of ten, but about one magnetic run in fifty ended in another state."}, "notes": ["A learned potential took the relaxation's first steps, and DFT finished it. No distortion of lower symmetry was looked for, except any that an order of spins or orbitals brings, so the crystal may be unstable against one.", "The values with spin–orbit coupling rest on a further run, with no atom moved and the spins started along c. All the others leave it out.", "The hull is built from a list of measured and predicted phases of these elements, in the same method. Most of those were relaxed by a learned potential and then loosely by DFT, which in a few left the potential's cell as it was.", "In our tests the cohesive energies of 22 transition metals missed by 0.4 eV per atom on average, and a compound carries its elements' errors in proportion.", "The states at the Fermi level are averaged over about 0.1 eV.", "Our list of phases has no other structure of this formula, so none was compared.", "r²SCAN puts the magnetic metals Cr, Fe and Co too low in energy beside many of their compounds, so one that has been made can seem unstable, most of all where that element is among its competing phases. In our tests, the formation energies of CoSb, Co₂P, Zr₂Co, HfCo₂, FeGe, FeSi and Cr₃Si lay about 0.1 to 0.2 eV per atom above measured ones, but those of Pt's alloys with Cr or Fe (CrPt₃, FePt, FePt₃ and Fe₃Pt) lay about as far below.", "r²SCAN can give a metal moments that are too large, or that the real one lacks, and can choose the wrong order."], "values": {"formation_energy_eV_per_atom": -0.423, "energy_above_hull_meV_per_atom": 55, "cohesive_energy_eV_per_atom": 6.18, "band_gap_eV": 0.0, "states_at_fermi_level_per_eV_per_atom": 0.33, "unenhanced_sommerfeld_coefficient_mJ_per_K2_per_mol_of_atoms": 0.77, "density_g_per_cm3": 10.37, "volume_Å3_per_atom": 15.44, "magnetic_order": "ferromagnetic", "kind_of_order_is_decided_in_this_method": true, "net_moment_μB_per_formula_unit": 1.05, "formation_energy_with_spin_orbit_eV_per_atom": -0.427, "band_gap_with_spin_orbit_eV": 0.0, "states_at_fermi_level_with_spin_orbit_per_eV_per_atom": 0.34, "dimensions_of_bonding": 3, "is_polar": false, "nearest_neighbours_Å": {"Sc–Co": 2.72, "Ta–Co": 2.72, "Ta–Ru": 2.72}, "neighbours": {"Sc": "4 Co at 2.72 Å, 4 Ru at 2.72 Å and 6 Ta at 3.14 Å", "Ta": "4 Co at 2.72 Å, 4 Ru at 2.72 Å and 6 Sc at 3.14 Å", "Co": "4 Ta at 2.72 Å, 4 Sc at 2.72 Å and 6 Ru at 3.14 Å", "Ru": "4 Ta at 2.72 Å, 4 Sc at 2.72 Å and 6 Co at 3.14 Å"}, "lowest_mixture_of_other_formulas": [{"formula": "ScTaRu2", "space_group": "Fm-3m", "share_of_atoms": 0.5, "formation_energy_eV_per_atom": -0.68, "structure_is_from": "the Materials Project"}, {"formula": "Sc2TaCo3", "space_group": "Cmmm", "share_of_atoms": 0.375, "formation_energy_eV_per_atom": -0.3, "structure_is_from": "Alexandria"}, {"formula": "TaCo", "space_group": "Pm-3m", "share_of_atoms": 0.125, "formation_energy_eV_per_atom": -0.207, "structure_is_from": "the Materials Project"}], "energy_above_that_mixture_meV_per_atom": 55}, "structure": {"cell": {"a": 6.275}, "sites": [["Sc", "4a", 0, 0, 0], ["Ta", "4b", 0.5, 0.5, 0.5], ["Co", "4c", 0.25, 0.25, 0.25], ["Ru", "4d", 0.75, 0.75, 0.75]], "relaxed_in": "r²SCAN", "before_relaxation": {"source": "a calculated one from the Alexandria database", "space_group": "F-43m", "cell": {"a": 6.288}, "sites": [["Sc", "4a", 0, 0, 0], ["Ta", "4b", 0.5, 0.5, 0.5], ["Co", "4c", 0.25, 0.25, 0.25], ["Ru", "4d", 0.75, 0.75, 0.75]]}}, "notes_on_the_results": {"notes": ["The formation energy is relative to hcp Sc (ferromagnetic in r²SCAN, unlike the real metal; the moments lower that metal by about 40 meV per Sc atom), bcc Ta, ferromagnetic fcc Co (lower in r²SCAN than its usual form) and hcp Ru."]}, "run_times": {"relaxation_and_ground_state": ["The learned potential PET-OMat, first guess at the structure, which DFT may not use (4 atoms): 10 s on 4 vCPUs (Intel Xeon).", "r²SCAN single point, 6 runs: from 6 s (4 atoms, 9×9×9 k-mesh, light settings) to 33 s (8 atoms, 512 k-points, spin-polarised, light settings) on 4 vCPUs (Intel Xeon), summing to 95 s.", "r²SCAN single point, 3 runs (spin-polarised): from 11 s (16 atoms, 256 k-points, light settings) to 54 s (8 atoms, 1,728 k-points) on 16 vCPUs, summing to 77 s.", "r²SCAN relaxation (4 atoms, 9×9×9 k-mesh, spin-polarised, 4 steps): 14 s on 4 vCPUs (Intel Xeon).", "r²SCAN relaxation, 3 runs (spin-polarised, 4 steps): from 9 s (4 atoms, 15×15×15 k-mesh) to 20 s (8 atoms, 1,728 k-points) on 16 vCPUs, summing to 41 s.", "r²SCAN single point with band energies (4 atoms, 3,456 k-points, bands at 132 k-points, spin-polarised): 34 s on 4 vCPUs (Intel Xeon).", "r²SCAN single point with density of states (4 atoms, 13×13×13 k-mesh, spin-polarised): 20 s on 4 vCPUs (Intel Xeon).", "r²SCAN+SOC single point with density of states (4 atoms, 13×13×13 k-mesh): 73 s on 16 vCPUs (Intel Xeon).", "Together these used 62 vCPU-minutes."]}}